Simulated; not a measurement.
{"material": "amorphous Zr₈₁Ba₁₉ oxide", "nominal_atomic_percent": {"Ba": 6.76, "O": 64.41, "Zr": 28.83}, "how_its_cells_were_made": "The learned potential PET-MAD-S 1.6 cooled 6 melts of about 101 atoms (starting temperature 3800 to 4300 K) at 84 to 94 K/ps, with its pressure corrected to DFT's, to 45% of their starting temperature, and then to 300 K in a few ps. VASP, in r²SCAN+rVV10 without spin, then relaxed each glass's atoms and volume at 0 K. Springs kept the hot anions from pairing. So fast a quench leaves more disorder than a real glass has, and the composition may really crystallise or unmix.", "cell": "Number 6 of 6. One cell's values scatter about the glass's.", "atoms_in_the_cell": {"Ba": 7, "O": 65, "Zr": 29}, "structure": {"method": "A learned potential's quench, last relaxed in r²SCAN+rVV10 by our DFT code.", "cubic_cell_side_angstrom": 11.526, "positions_angstrom": {"Ba": [[10.01, 4.08, 1.05], [3.48, 1.8, 4.63], [4.71, 9.98, 7.74], [9.91, 7.8, 10.48], [9.91, 3.9, 7.88], [9.89, 1.74, 4.65], [8.82, 11.09, 8.38]], "O": [[11.21, 0.53, 8.69], [10.12, 9.9, 5.23], [2.19, 11.36, 3.43], [11.24, 11.52, 3.08], [2.09, 7.53, 1.51], [4.83, 11.36, 3.5], [4.6, 7.88, 2.98], [7.53, 3.66, 10.95], [1.51, 5.43, 9.38], [3.35, 1.6, 1.82], [4.48, 0.14, 10.08], [6.83, 9.49, 3.99], [1.73, 8.97, 3.94], [0.9, 0.63, 5.81], [1.77, 6.46, 3.75], [3.01, 4.34, 2.83], [10.52, 7.48, 4.37], [3.64, 5.61, 0.56], [11.13, 5.29, 3.07], [8.92, 8.57, 7.55], [5.45, 6.04, 9.98], [8.37, 5.24, 2.96], [0.89, 9.17, 6.38], [0.75, 9.56, 10.33], [4.89, 2.25, 11.41], [0.39, 9.39, 1.43], [3.9, 9.84, 1.21], [8.37, 3.9, 5.19], [3.73, 5.17, 7.93], [11.13, 4.13, 5.39], [6.07, 7.9, 6.76], [1.0, 3.19, 7.94], [8.01, 2.5, 2.4], [2.83, 7.99, 10.23], [3.46, 1.56, 7.49], [9.69, 8.56, 2.14], [3.38, 3.79, 10.25], [4.07, 9.19, 5.22], [7.18, 1.18, 4.75], [11.06, 6.53, 0.74], [1.89, 1.54, 9.81], [11.36, 7.84, 8.42], [6.55, 5.15, 7.28], [8.7, 10.84, 2.82], [9.61, 6.17, 6.57], [8.23, 6.01, 9.06], [0.91, 2.56, 3.37], [11.19, 0.9, 0.69], [1.52, 3.1, 0.65], [9.9, 10.56, 11.01], [6.44, 0.23, 7.43], [2.07, 11.34, 0.31], [2.14, 10.72, 8.26], [5.97, 5.64, 4.41], [5.9, 2.87, 8.56], [3.97, 6.57, 5.26], [8.7, 1.83, 7.16], [0.9, 6.45, 6.3], [7.94, 7.33, 4.96], [2.96, 7.84, 7.52], [6.28, 0.47, 1.27], [5.58, 3.65, 2.03], [5.55, 3.21, 5.39], [10.79, 3.58, 10.25], [2.68, 4.18, 5.66]], "Zr": [[3.47, 6.0, 10.01], [4.19, 2.01, 9.32], [7.78, 6.92, 7.2], [0.09, 7.37, 2.36], [1.27, 1.16, 1.98], [7.0, 4.0, 3.71], [2.13, 9.15, 0.31], [1.57, 8.81, 8.53], [3.54, 3.53, 0.95], [5.8, 7.75, 4.76], [6.82, 11.48, 3.27], [3.62, 9.81, 3.33], [0.62, 10.55, 4.66], [10.23, 10.56, 1.48], [1.16, 3.47, 10.15], [6.73, 2.51, 0.86], [4.82, 4.94, 6.13], [6.81, 1.94, 6.69], [6.71, 4.72, 9.37], [9.64, 5.48, 4.55], [1.79, 4.97, 7.35], [10.67, 7.99, 6.53], [0.36, 0.02, 10.5], [4.28, 0.24, 0.56], [3.4, 6.34, 2.49], [8.87, 8.92, 3.94], [1.47, 1.03, 7.72], [1.16, 4.44, 4.11], [2.36, 7.76, 5.53]]}}, "density": {"method": "The volume that VASP's r²SCAN+rVV10 gave after the learned potential's quench.", "known_error": "It was 4% from the measured density (root mean square) in 45 oxide glasses and dense films.", "g_per_cm3": 5.04}, "thermal_conductivity": {"method": "Calculated by the harmonic theory of Allen and Feldman, in r²SCAN+rVV10 without spin, by our plane-wave PAW DFT code. That relaxed the cell's atoms again at its volume, to 0.003 eV/Å, and found its force constants by perturbation theory, at 500 eV and Γ. They were interpolated to 4×4×4 wavevectors, with the long-ranged forces of the Born charges. A mode's diffusivity sums its couplings to the others by the heat flux, and we gave that sum's delta function a Gaussian's standard deviation of 1.1 meV, which is four spacings of the lower half of the modes. The modes have Bose–Einstein statistics, and the structure is frozen at every temperature. Anharmonicity, the long free paths of sound waves, any electrons' heat and a film's interfaces are left out.", "known_error": "It usually reads low, and it failed its check on films. For about 55 bulk oxide glasses at room temperature, it gave a median 0.8 of the measured value, and 0.65 to 1.1 for eight in ten. About a quarter of those were measured as diffusivities, which we multiplied by our own heat capacities. For 19 oxide and nitride films the median was 0.8 too, but that range was 0.5 to 1.6, and it predicted the changes between one laboratory's films no better than assuming none. In–Zn and In–Ga–Zn oxides read 0.45 to 0.75, and no oxide of Hf or Zr could be checked. Other temperatures are nearly unchecked, and the cold values can be much lower still, as Si₃N₄'s was at 100 K.", "cautions": ["Some of these results are doubtful; see the notes after them."], "at_300_k_w_per_m_k": 0.725, "along_x_y_and_z_at_300_k_w_per_m_k": [0.694, 0.747, 0.736], "by_temperature_w_per_m_k": {"100 K": 0.369, "150 K": 0.507, "200 K": 0.606, "250 K": 0.676, "300 K": 0.725, "400 K": 0.785, "500 K": 0.818, "600 K": 0.837}, "notes_on_the_results": {"cautions": ["In this cell, some interpolated modes away from Γ are imaginary, and are left out."]}}, "dielectric_response": {"method": "Perturbation theory in r²SCAN+rVV10 by our DFT code, on a shifted 2×2×2 mesh, with the ions' part from the harmonic modes at Γ. One soft mode can dominate that part in a cell.", "known_error": "These weren't themselves checked against measurements. In 356 oxide cells both constants were a median 2% above those of a method in VASP, whose static constant erred by about 25% against measured oxides. That one was 1.6 to 1.8 times too high for five of nine films with much La or Zr, and only 0.4 to 0.6 of the four highest measured constants, those of Nb₂O₅, SrTa₂O₆, LaLuO₃ and a bismuth borate.", "electronic_dielectric_constant": 3.97, "static_dielectric_constant": 17.0, "mean_born_charges_e": {"Ba": 2.85, "O": -2.43, "Zr": 4.77}}, "run_times": ["r²SCAN+rVV10 relaxation, perturbation theory with a field and Allen–Feldman sums in our DFT code (101 atoms): 630 s on 16 vCPUs (AMD EPYC)."]}